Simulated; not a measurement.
{"formula": "GaP", "space_group": "P6_3mc", "property": "point defect", "of": {"defect": "Mg on Ga's site"}, "method": {"name": "r²SCAN supercell at one k-point, searched from several starting structures in PBEsol, corrected for its size, and set against HSE06's band edges", "program": "VASP 6.6.1, with our DFT code for the band edges and the permittivity, and pydefect 0.10.1 for the correction", "known_error": "Twenty-four acceptors' levels were 0.26 eV from measured ones on average, and mostly too deep; formation energies were 0.5 eV off for Schottky and Frenkel pairs, nearly all in halides, and a like calculation of neutral oxygen vacancies was 0.8 eV off."}, "notes": ["Charges from +1 to −1 were calculated, in a supercell of 48 atoms whose images lie 10.0 Å apart. There, at one mean-value k-point, away from Γ, VASP relaxed seven defect structures with PBEsol, and then, with r²SCAN, the best at each charge that the defect held. A relaxation stops, often at its first step in the second functional, once it is predicted to gain under 4 meV more in the first or 8 meV in the second, and that gain is counted. One that runs out of steps may have up to 50 meV left. The size correction (after Kumagai and Oba) uses a static permittivity of 10.9 to 11.6 by axis.", "Only the nearest neighbours are listed, so longer bonds may be left out.", "The remaining notes are on the crystal's structure and ground state.", "The gap in r²SCAN is typically 20 to 30% too narrow, by our tests."], "caution": "Some of these results are doubtful; see the notes after them.", "structure": {"cell": {"a": 3.844, "c": 6.334}, "sites": [["Ga", "2b", "1/3", "2/3", 0], ["P", "2b", "1/3", "2/3", 0.3739]], "relaxed_in": "r²SCAN", "starting_structure": "a calculated one from the Open Quantum Materials Database"}, "values": {"host_band_gap_eV": 2.17, "stable_charges": [0, -1], "transition_levels": [{"charges": "0/-1", "above_valence_band_eV": 0.06, "below_conduction_band_eV": 2.11, "kind": "shallow acceptor"}], "formation_energy_with_fermi_level_at_valence_band_top_eV": {"0": 1.34, "-1": 1.4}, "formation_energy_with_fermi_level_in_mid_gap_eV": 0.31, "growth_for_these_energies": {"favours_the_defect": "most", "chemical_potentials_from_elements_at_0_K_eV": {"Mg": -1.25, "Ga": -0.84}, "in_equilibrium_with": ["solid Mg₃P₂ from the Materials Project", "solid MgP₄ from the Materials Project"]}}, "measured": ["Measured on GaP (zincblende, F-43m): defect level above the valence band 0.0599 eV (for Mg, acceptor, Ga site).", "Measured on GaP (F-43m): defect level above the valence band 60 meV, or 0.06 eV (for Mg, acceptor, Ga site).", "Measured on GaP (F-43m): defect level above the valence band 60 meV (for Mg, acceptor, Ga site, low temperature).", "Measured on GaP (F-43m): defect level above the valence band 59.9 meV (for Mg, acceptor).", "Measured on GaP (F-43m): defect level above the valence band 0.06 eV (for Mg, acceptor)."], "ground_state": {"method": "r²SCAN", "program": "our DFT code", "energy_above_hull_meV_per_atom": 10, "magnetic_order": "none"}, "notes_on_the_results": {"notes": ["Aligned by the mean electrostatic potential, HSE06's valence-band top lies 0.24 eV below r²SCAN's, and its conduction-band bottom 0.19 eV above r²SCAN's, whose gap is 1.73 eV with the supercell's settings. Unless it is said below, a deep level stays put while those edges move, so its depth changes by that edge's shift.", "The level (0/−1) is shallow: no deeper state of its hole was found by a search that began in PBEsol, and a hydrogen-like model with a calculated band mass of 0.54 free-electron masses binds it by roughly 0.059 eV.", "At a charge of −1, it has 4 P at 2.45 Å, where Ga had 4 P at 2.36 Å.", "With the Fermi level at the valence-band top, the formation energy is 2.83 eV at a charge of +1. By these runs that charge is never stable, and in a larger cell the defect may not keep it.", "With the Fermi level less than 0.77 eV below the conduction-band bottom its energy is below zero, so it would form until it had pushed the Fermi level back.", "The remaining notes are on the crystal's structure and ground state.", "The crystal lies 10 meV per atom above another structure of this formula, a measured one (COD 9008846) in space group F-43m."]}, "run_times": {"this_property": ["Our DFT code, r²SCAN single point (4 atoms, 144 k-points): 5 s on 4 vCPUs (Intel Xeon Platinum 8375C).", "Our DFT code, HSE06 single point with band energies (4 atoms, 144 k-points, bands at 2 k-points): 13 s on 16 vCPUs (AMD EPYC).", "Our DFT code, r²SCAN single point with band energies (4 atoms, 320 k-points, bands at 4 k-points): 5 s on 4 vCPUs (AMD EPYC).", "Our DFT code, r²SCAN DFPT Γ-point phonons, permittivity and Born charges with their ground state (4 atoms, 245 k-points, 600-point k-mesh for the density and further k-points of its own for the field's response): 34 s on 4 vCPUs (AMD EPYC).", "pydefect, finite-size charge corrections, 6 runs: 1 to 3 s each on 4 vCPUs (AMD EPYC), summing to 11 s.", "Its runs, timed or not, include those on the perfect crystal, and any on an element, but not those behind its hull of competing phases."]}}